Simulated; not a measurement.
{"formula": "In3GaP4", "space_group": "P-43m", "property": "point defect", "of": {"defect": "Mg on Ga's site"}, "method": {"name": "r²SCAN supercell at one k-point, searched from several starting structures in PBEsol, corrected for its size, and set against HSE06's band edges", "program": "VASP 6.6.1, with our DFT code for the band edges and the permittivity, and pydefect 0.10.1 for the correction", "known_error": "Twenty-four acceptors' levels were 0.26 eV from measured ones on average, and mostly too deep; formation energies were 0.5 eV off for Schottky and Frenkel pairs, nearly all in halides, and a like calculation of neutral oxygen vacancies was 0.8 eV off."}, "notes": ["Charges from +1 to −1 were calculated, in a supercell of 48 atoms whose images lie 10.0 Å apart. There, at one mean-value k-point, away from Γ, VASP relaxed seven defect structures with PBEsol, and then, with r²SCAN, the best at each charge that the defect held. A relaxation stops, often at its first step in the second functional, once it is predicted to gain under 4 meV more in the first or 8 meV in the second, and that gain is counted. One that runs out of steps may have up to 50 meV left. The size correction (after Kumagai and Oba) uses a static permittivity of 12.5.", "Only the nearest neighbours are listed, so longer bonds may be left out.", "The remaining notes are on the crystal's structure and ground state.", "The gap in r²SCAN is typically 20 to 30% too narrow, by our tests."], "caution": "Some of these results are doubtful; see the notes after them.", "values": {"host_band_gap_eV": 1.57, "stable_charges": [0, -1], "transition_levels": [{"charges": "0/-1", "above_valence_band_eV": 0.05, "below_conduction_band_eV": 1.52, "kind": "shallow acceptor"}], "formation_energy_with_fermi_level_at_valence_band_top_eV": {"0": 1.01, "-1": 1.06}, "formation_energy_with_fermi_level_in_mid_gap_eV": 0.28, "growth_for_these_energies": {"favours_the_defect": "most", "chemical_potentials_from_elements_at_0_K_eV": {"Mg": -1.25, "Ga": -0.86}, "in_equilibrium_with": ["the phases into which the crystal would decompose, in its place", "solid InP from the Materials Project", "solid Mg₃P₂ from the Materials Project", "solid MgP₄ from the Materials Project"]}}, "structure": {"cell": {"a": 5.792}, "sites": [["In", "3c", 0, 0.5, 0.5], ["Ga", "1a", 0, 0, 0], ["P", "4e", 0.2388, 0.2388, 0.2388]], "relaxed_in": "r²SCAN", "starting_structure": "a calculated one from the Alexandria database"}, "ground_state": {"method": "r²SCAN", "program": "our DFT code", "energy_above_hull_meV_per_atom": 19, "magnetic_order": "none"}, "notes_on_the_results": {"notes": ["Aligned by the mean electrostatic potential, HSE06's valence-band top lies 0.24 eV below r²SCAN's, and its conduction-band bottom 0.11 eV above r²SCAN's, whose gap is 1.22 eV with the supercell's settings. Unless it is said below, a deep level stays put while those edges move, so its depth changes by that edge's shift.", "The level (0/−1) is shallow: no deeper state of its hole was found by a search that began in PBEsol, and a hydrogen-like model with a calculated band mass of 0.59 free-electron masses binds it by roughly 0.051 eV.", "At a charge of −1, it has 4 P at 2.51 Å, where Ga had 4 P at 2.40 Å.", "These energies put the crystal 19 meV per atom above its competing phases of other formulas, which is within the functional's error, so it is taken as level with them, which narrows the chemical potentials' range or fixes them.", "With the Fermi level at the valence-band top, the formation energy is 2.26 eV at a charge of +1. By these runs that charge is never stable, and in a larger cell the defect may not keep it.", "With the Fermi level less than 0.51 eV below the conduction-band bottom its energy is below zero, so it would form until it had pushed the Fermi level back."]}, "run_times": {"this_property": ["Our DFT code, r²SCAN single point (8 atoms, 54 k-points): 4 s on 4 vCPUs (Intel Xeon 6975P-C).", "Our DFT code, HSE06 single point with band energies (8 atoms, 5×5×5 k-mesh, bands at 2 k-points): 37 s on 16 vCPUs (AMD EPYC).", "Our DFT code, r²SCAN single point with band energies (8 atoms, 5×5×5 k-mesh, bands at 4 k-points): 7 s on 4 vCPUs (AMD EPYC).", "Our DFT code, r²SCAN DFPT Γ-point phonons, permittivity and Born charges with their ground state (8 atoms, 108 k-points, 500-point k-mesh for the density and further k-points of its own for the field's response): 28 s on 16 vCPUs (AMD EPYC).", "pydefect, finite-size charge corrections, 6 runs: 2 s each on 4 vCPUs (AMD EPYC), summing to 12 s.", "Its runs, timed or not, include those on the perfect crystal, and any on an element, but not those behind its hull of competing phases."]}}